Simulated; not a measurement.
{"formula": "BaPd3Ge", "space_group": "Imma", "property": "Bader charges", "method": {"name": "r²SCAN, with Bader's analysis of the density", "program": "our DFT code", "known_error": "In our tests on over 100 crystals, our DFT code's and VASP's mean charges of an element differed by 0.01 e in the median, and by about 0.3 e at most, in perchlorates, where our DFT code's match a calculation with all the electrons."}, "notes": ["Sites are numbered by element in the order of the structure's list, and are given only where an element's atoms differ by 0.05 e or more.", "A Bader charge is not an oxidation state: in a salt it's usually smaller, and in an alloy it also counts how the atoms share the space.", "Our own script averages the atoms' charges, and gives any maximum of the density on a bond between two like atoms of a non-metal or metalloid to those atoms.", "Electrons between the atoms, as in an electride, count as an atom's unless the density has a maximum there."], "structure": {"cell": {"a": 5.772, "b": 9.41, "c": 8.024}, "sites": [["Ba", "4e", 0, 0.25, 0.4452], ["Pd", "4e", 0, 0.25, 0.89], ["Pd", "8g", 0.25, 0.5345, 0.25], ["Ge", "4a", 0, 0, 0]], "relaxed_in": "r²SCAN", "starting_structure": "a calculated one from the Alexandria database"}, "values": {"mean_charges_e": {"Ba": 1.34, "Pd": -0.49, "Ge": 0.12}, "charges_of_unlike_sites_e": {"Pd1": -0.44, "Pd2": -0.51}, "mean_basin_volumes_Å3": {"Ba": 26.2, "Pd": 21.7, "Ge": 17.6}}, "ground_state": {"method": "r²SCAN", "program": "our DFT code", "energy_above_hull_meV_per_atom": 28, "magnetic_order": "none"}, "notes_on_the_results": {"notes": ["The remaining notes are on the crystal's structure and ground state.", "The crystal lies 28 meV per atom above another structure of this formula, one built by analogy with a form of BaPd₃P, in space group I4_1md."]}, "run_times": {"this_property": ["Our DFT code, r²SCAN single point with Bader charges (10 atoms, 500 k-points): 13 s on 16 vCPUs (AMD EPYC)."]}}